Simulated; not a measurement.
{"property": "migration barrier, by several methods", "host": "Ga2O3", "host_structure": "β-phase", "defect": "interstitial P", "charge": 3, "unpaired_electrons": 0, "definition": "The highest point of the lowest path that was found on which the guest can travel without end in at least one direction, counted from the defect's lowest form (a form is a relaxed local minimum), at a fixed charge and spin. As for diffusion in equilibrium, the path needn't pass through that form, though a guest that starts there has to get out of it first. The guest may take a host atom's site while that atom stays beside it (within 3.3 Å for the lowest form, unless the path has a lower one, and about 4.5 Å on the way, or 0.3 Å more in the larger cell). It leaves out the energy to form the defect, and any trapping at others. That path is r²SCAN's, for travel along [0 1 0]. A rough first look in r²SCAN tried the charges +5, +3, +1 and −1. This one was taken as the lowest of those over part of the gap. It needn't be the stable one at a given Fermi level.", "in_every_method": "The structures are r²SCAN's, in fixed supercells on the host's r²SCAN lattice, and the other methods' values are at those. A method shares the doubts of those that it builds on. There is no zero-point, thermal or spin–orbit term, and the two functionals have no added dispersion term. The values are for supercells with no spin polarisation, and a state with opposite moments on two parts of the defect can be lower. A charged cell has a uniform background, and no correction, which would nearly cancel in a barrier.", "check_against_measurements": "The only measured barriers of interstitials in oxides were of H, Li and He in TiO₂, SnO₂ and In₂O₃. The methods agreed far better with each other than with those. The search can miss a lower form or path, which no later method would mend, and a measured barrier can include trapping or be along a harder direction.", "methods": [{"method": "r²SCAN", "program": "dft", "how": "Plane-wave PAW DFT, on the host's r²SCAN lattice, with the supercell fixed and all atoms free. Forms were relaxed from many starts and joined by climbing-image elastic bands, in r²SCAN at 420 eV, in 90 sites with one mean-value k-point. The search then went on from its low forms and hops in 240 sites with one mean-value k-point. In all it took 218 relaxations and 195 bands in r²SCAN. r²SCAN's barrier is from single points on the deciding structures, at 520 eV with 2×2×2 k-points. Those runs were made earlier, and aren't among the times below.", "known_error": "It missed 5 measured barriers in oxides by 0.42 eV on average (at worst 1.16 too low).", "barrier_eV": 1.97}, {"method": "HSE06", "program": "dft", "how": "r²SCAN's value, plus the change from r²SCAN to HSE06 in self-consistent single points, in 90 sites at 520 eV with one mean-value k-point.", "known_error": "It missed 5 measured barriers in oxides by 0.44 eV on average (at worst 1.17 too low).", "barrier_eV": 2.11}, {"method": "RPA+ on r²SCAN's orbitals", "program": "dft", "how": "r²SCAN's value, plus the change from r²SCAN to exact exchange with random-phase correlation and a local short-range correction, evaluated once on r²SCAN's orbitals. That is for the whole cell of 90 sites at 500 eV, without the cores' correlation, at the one k-point (½, ½, 0).", "known_error": "It missed 5 measured barriers in oxides by 0.47 eV on average (at worst 1.16 too low). Another k-point moved its change by up to 0.24 eV in a test with a small gap, and by 0.03 or less in four others.", "barrier_eV": 1.9, "each_run_with_its_scf": ["24.2 minutes on 32 vCPUs, with 24 GiB", "21.6 minutes on 32 vCPUs, with 24 GiB"]}, {"method": "RPA+ on HSE06's orbitals", "program": "dft", "how": "HSE06's value, plus the change from HSE06 to exact exchange with random-phase correlation and a local short-range correction, evaluated once on HSE06's orbitals. That is for the whole cell of 90 sites at 500 eV, without the cores' correlation, at the one k-point (½, ½, 0).", "known_error": "It missed 5 measured barriers in oxides by 0.47 eV on average (at worst 1.16 too low). Other k-points moved its change by up to 0.05 eV in five hops in Si and Ge.", "barrier_eV": 1.94, "each_run_with_its_scf": ["26.4 minutes on 32 vCPUs, with 34 GiB", "32.0 minutes on 32 vCPUs, with 34 GiB"]}, {"method": "CCSD(T) embedded in RPA+", "program": "dft", "how": "The value in RPA+ on HSE06's orbitals, plus the change when coupled cluster with singles, doubles and perturbative triples replaces it for a region around the defect, in the same cell and at the same k-point. It keeps about 8 to 11 virtual natural orbitals for each occupied one, with an MP2 correction for more. The rest of the crystal stays in RPA+.", "known_error": "It missed 5 measured barriers in oxides by 0.46 eV on average (at worst 1.13 too low). A larger region or more virtual orbitals moved it by up to 0.03 eV in five simple closed-shell hops.", "why_null": "It wasn't run, since a region of whole shells, with all the nearest neighbours of the atoms that change, would have over about 48 occupied orbitals, the limit that was set for these machines' memory.", "barrier_eV": null}], "structures": {"about": "r²SCAN's places in the smaller cell, in Å, of the atoms near the change, at the minimum and then at the saddle, where like atoms are paired by nearness. The saddle needn't lie beside the minimum, so the arrows needn't show a single hop, and an atom's periodic image may be nearer to the guest than the place that is shown.", "unit_cell_ang": [[12.255, 0.0, 0.0], [0.0, 3.039, 0.0], [-1.386, 0.0, 5.64]], "supercell_ang": [[0.0, -9.117, 0.0], [7.513, -4.558, -5.64], [10.869, 0.0, 5.64]], "atoms": ["P 0.00 0.00 0.00 → 1.21 -0.61 -0.79", "O 1.31 0.00 0.88 → 1.08 0.06 1.57", "Ga 2.89 0.00 -0.21 → 2.87 -0.12 1.05", "Ga -1.64 0.00 1.44 → -0.91 0.14 0.88", "O 2.11 0.00 -1.85 → 1.76 -0.04 -2.08", "O -0.07 -1.35 -0.80 → -0.16 -1.34 -0.90", "O -0.07 1.36 -0.80 → -0.25 1.36 -0.53", "O 3.58 1.60 0.25 → 3.49 1.41 0.26", "O 3.58 -1.59 0.25 → 3.62 -1.60 0.30", "O -2.92 0.00 0.14 → -2.63 -0.01 0.20", "O -0.94 1.66 2.16 → -0.96 1.60 2.08", "O -0.94 -1.66 2.16 → -0.96 -1.51 1.96", "Ga 1.00 1.61 2.79 → 0.95 1.54 2.86", "O -3.00 0.00 2.90 → -3.25 0.01 2.97", "Ga 1.00 -1.61 2.79 → 0.91 -1.47 2.85", "O 2.88 -1.52 2.97 → 2.92 -1.37 2.90", "O 0.66 0.00 3.75 → 0.55 0.02 3.99", "O 5.22 0.00 2.01 → 5.18 0.00 1.99", "O 2.88 1.52 2.97 → 2.93 1.47 2.99", "Ga 3.87 0.00 3.31 → 4.04 0.05 3.46", "O 2.12 -3.06 -1.81 → 2.06 -2.96 -1.81", "Ga -2.28 -1.63 3.53 → -2.32 -1.52 3.31", "Ga -2.29 1.63 3.53 → -2.32 1.54 3.37", "O 5.71 0.00 -0.52 → 5.82 -0.02 -0.54", "Ga 2.38 -1.52 -3.00 → 2.47 -1.59 -3.21", "Ga 2.48 -3.04 -0.01 → 2.53 -3.08 -0.02", "Ga -0.76 3.10 0.72 → -0.67 3.03 0.62", "O 1.12 2.99 1.28 → 1.16 3.02 1.31", "Ga -0.87 -1.51 -2.52 → -0.96 -1.53 -2.68", "O 1.12 -2.99 1.28 → 1.13 -2.97 1.26", "Ga 5.46 -1.53 0.68 → 5.50 -1.57 0.58", "Ga -0.87 1.51 -2.52 → -0.81 1.52 -2.33", "Ga 2.48 3.04 -0.01 → 2.48 2.94 -0.02", "Ga 5.46 1.53 0.68 → 5.43 1.53 0.57", "Ga -3.79 -1.59 -0.09 → -3.64 -1.52 -0.06", "Ga -3.79 1.59 -0.09 → -3.62 1.52 -0.09", "O 4.28 1.49 -2.62 → 4.25 1.49 -2.64", "O 4.28 -1.49 -2.62 → 4.25 -1.48 -2.61", "Ga 5.30 0.00 -2.30 → 5.28 0.00 -2.27", "O -1.88 0.00 -2.58 → -1.85 0.03 -2.65", "O 0.51 -1.51 -3.71 → 0.52 -1.54 -3.77", "Ga 2.38 1.52 -3.00 → 2.41 1.60 -3.11", "Ga -0.76 -3.10 0.72 → -0.74 -3.15 0.75"]}, "run_times": ["r²SCAN single point, in the DFT code, 2 runs (91 atoms): 11 s each on 16 vCPUs (AMD EPYC).", "HSE06 single point, in the DFT code, 2 runs (91 atoms): 47 to 53 s each on 16 vCPUs (AMD EPYC).", "RPA+ single point on r²SCAN's orbitals, in the DFT code, 2 runs (91 atoms): 1,297 to 1,452 s each on 32 vCPUs (AMD EPYC).", "RPA+ single point on HSE06's orbitals, in the DFT code, 2 runs (91 atoms): 1,587 to 1,924 s each on 32 vCPUs (AMD EPYC)."]}